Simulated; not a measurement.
{"formula": "Tl2MoO4", "space_group": "C2", "property": "relaxed structure and formation energy", "method": {"name": "r²SCAN", "program": "our DFT code", "known_error": "On oxides and halides in our tests, it missed measured formation enthalpies by 0.07 eV per atom and volumes by 1% on average. Its competing phases and elements may have used any of our builds. Put on one zero, their energies agreed within 0.13 meV per atom in nine of ten, but about one magnetic run in fifty ended in another state."}, "notes": ["The values with spin–orbit coupling rest on a further run, with no atom moved. All the others leave it out. In our tests on six compounds, our DFT code and VASP differed by 0.01 eV per atom on average in the coupling's effect on the formation energy.", "The hull is built from a list of measured and predicted phases of these elements, in the same method. Most of those were relaxed by a learned potential and then loosely by DFT, which in a few left the potential's cell as it was.", "In our tests the cohesive energies of 22 transition metals missed by 0.4 eV per atom on average, and a compound carries its elements' errors in proportion.", "Without spin–orbit coupling, which lowers free atoms of Tl, Pb, Bi and Po, the cohesive energy is too high.", "A label such as Tl1 counts that element's sites, in the structure's order.", "The formation energy is relative to hcp Tl, bcc Mo and O₂ molecules.", "In a wide-gap oxide of Ti, V, Nb, Ta, Mo or W, the gap in r²SCAN is typically 0 to 15% below the measured edge of absorption, by our tests.", "With spin–orbit coupling a gap in r²SCAN is usually too narrow, so it needn't be nearer the real one than the gap without."], "structure": {"cell": {"a": 10.454, "b": 6.498, "c": 8.046, "beta": 91.41}, "sites": [["Tl", "2a", 0, 0, 0], ["Tl", "2b", 0, 0.0422, 0.5], ["Tl", "4c", 0.164, 0.4974, 0.8183], ["Mo", "4c", 0.1609, 0.5194, 0.3075], ["O", "4c", 0.0506, 0.726, 0.3024], ["O", "4c", 0.0841, 0.3152, 0.1973], ["O", "4c", 0.1981, 0.437, 0.5125], ["O", "4c", 0.1973, 0.0928, 0.7943]], "relaxed_in": "r²SCAN", "before_relaxation": {"source": "a measured one from the Crystallography Open Database", "space_group": "C2", "cell": {"a": 10.565, "b": 6.418, "c": 8.039, "beta": 91.05}, "sites": [["Tl", "2a", 0, 0, 0], ["Tl", "2b", 0, 0.0506, 0.5], ["Tl", "4c", 0.1664, 0.5071, 0.8223], ["Mo", "4c", 0.1623, 0.5257, 0.3081], ["O", "4c", 0.0627, 0.733, 0.2873], ["O", "4c", 0.0837, 0.3152, 0.2007], ["O", "4c", 0.1911, 0.449, 0.5099], ["O", "4c", 0.1974, 0.08, 0.7833]]}}, "values": {"formation_energy_eV_per_atom": -1.676, "energy_above_hull_meV_per_atom": 0, "cohesive_energy_eV_per_atom": 4.7, "band_gap_eV": 3.51, "gap_is_direct": false, "least_direct_gap_eV": 3.63, "density_g_per_cm3": 6.91, "volume_Å3_per_atom": 19.51, "magnetic_order": "none", "formation_energy_with_spin_orbit_eV_per_atom": -1.624, "band_gap_with_spin_orbit_eV": 3.33, "least_direct_gap_with_spin_orbit_eV": 3.5, "dimensions_of_bonding": 3, "is_polar": true, "nearest_neighbours_Å": {"Mo–O": 1.77, "Tl–O": 2.53}, "neighbours": {"Tl1": "6 O (2 at 2.72, 2 at 2.74 and 2 at 3.05 Å)", "Tl2": "10 O (2 at 2.66 and 8 at 3.12 to 3.30 Å, the nearest two 79° apart)", "Tl3": "4 O at 2.53 to 2.85 Å [TlO₄, all to one side, with angles of 59 to 127°; 2 more O at 3.35 to 3.39 Å]", "Mo": "4 O (2 at 1.77 and 2 at 1.78 Å) [MoO₄ tetrahedron, angles 106 to 112°]", "O1 and O2": "1 Mo at 1.77 to 1.78 Å and 3 Tl at 2.66 to 3.16 Å", "O3": "1 Mo at 1.77 Å and 1 Tl at 2.53 Å (Mo–O–Tl 146°)", "O4": "1 Mo at 1.78 Å and 3 Tl (1 at 2.66, 1 at 2.74 and 1 at 3.12 Å)"}, "shortest_distances_of_other_pairs_Å": {"Tl–Mo": 3.52, "Tl–Tl": 3.77}, "lowest_mixture_of_other_formulas": [{"formula": "Tl2Mo2O7", "space_group": "P-1", "share_of_atoms": 0.786, "formation_energy_eV_per_atom": -1.844, "structure_is_by_analogy": true}, {"formula": "Tl2O", "space_group": "R-3m", "share_of_atoms": 0.214, "formation_energy_eV_per_atom": -0.664, "structure_is_from": "the Materials Project"}], "energy_above_that_mixture_meV_per_atom": -85}, "measured": ["Measured at an unlisted temperature: a = 10.565 Å, b = 6.418 Å, c = 8.039 Å and β = 91.05° (Friese et al., Acta Crystallographica B, 2001; COD 2103606). The relaxed volume is 0.3% larger. In the measured cell, the relaxed fractional coordinates put every atom within 0.18 Å of its measured place.", "Measured on Tl2MoO4 (P-3m1): volume 19.68 Å³/atom (350 K, diffraction)."], "notes_on_the_results": {"notes": ["DFT reaches this structure both by itself and after a learned potential has taken the relaxation's first steps. No distortion of lower symmetry was looked for, except any that an order of spins or orbitals brings, so the crystal may be unstable against one.", "Through its 6 O, Tl1 shares faces with 2 Tl, edges with 2 Tl, and corners with 2 Tl (Tl–O–Tl 85°) and 6 Mo. Through its 10 O, Tl2 shares faces with 4 Tl, edges with 4 Mo, and corners with 8 Tl and 2 Mo. Through its 4 O, Tl3 shares a face with 1 Tl, edges with 1 Tl and 1 Mo, and corners with 3 Tl (Tl–O–Tl 85 to 116°) and 2 Mo. Through its 4 O, Mo shares edges with 3 Tl, and corners with 6 Tl.", "Another structure of this formula, one from the Materials Project in space group P-3m1, lies 9 meV per atom above the crystal.", "The relaxed crystal is itself among the listed phases, one from the Materials Project, and the Materials Project or the COD lists a sample in its space group.", "No moments survive from a start with parallel spins.", "The band gap is indirect, from Γ to a point near k = (0.56, 0.02, 0.44). The least direct gap lies at Γ. Here k is in the reciprocal axes of the conventional cell."]}, "run_times": {"relaxation_and_ground_state": ["The learned potential PET-MAD, first guess at the structure, which DFT may not use (14 atoms): 13 s on 4 vCPUs (AMD EPYC).", "Our DFT code, r²SCAN single point, 3 runs (14 atoms): from 12 s (30 k-points) to 19 s (36 k-points, spin-polarised) on 4 vCPUs (AMD EPYC), summing to 49 s.", "Our DFT code, r²SCAN relaxation, 2 runs (14 atoms): 11 s (144 k-points, 2 steps) and 16 s (36 k-points, 8 steps) on 16 vCPUs (AMD EPYC).", "Our DFT code, r²SCAN relaxation, 2 runs (14 atoms): 16 s (24 k-points, 6 steps) and 16 s (30 k-points, 4 steps) on 4 vCPUs (AMD EPYC).", "Our DFT code, r²SCAN single point with band energies (14 atoms, 36 k-points, bands at 78 k-points): 12 s on 16 vCPUs (AMD EPYC).", "Our DFT code, r²SCAN single point with band energies, 2 runs (14 atoms, 36 k-points, bands at 15 k-points): 13 to 21 s each on 4 vCPUs (AMD EPYC).", "Our DFT code, r²SCAN+SOC single point with band energies, 2 runs (14 atoms, 30 k-points): 17 s (bands at 12 k-points) and 23 s (with a search for the band edges over many further k-points) on 16 vCPUs (AMD EPYC).", "Together these used 30 vCPU-minutes."]}}